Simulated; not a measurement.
{"formula": "KNa2AlH6", "space_group": "R3", "property": "effective masses", "method": {"name": "r²SCAN without spin–orbit coupling or phonons, as the bare bands' conductivity masses, averaged over each edge's carriers at 300 K", "program": "The DFT code and BoltzTraP2 26.3.1", "known_error": "We have no test on bands as narrow as its holes', whose masses depend strongly on the functional, and whose real carriers often hop as small polarons, while in our tests the electrons' masses of 12 semiconductors were 8% off HSE06's."}, "notes": ["A carrier's mass is the harmonic mean over directions.", "The distance to the next band is the least at one k-point, among the states within 0.1 eV of the edge.", "Coordinates of k are in the reciprocal axes of the conventional cell.", "The remaining notes are on the crystal's structure and ground state.", "The gap in r²SCAN is typically 20 to 30% too narrow, by our tests."], "caution": "The crystal's structure or ground state is in some doubt; see the notes after the results.", "values": {"electron_mass_mₑ": 0.51, "electron_masses_by_direction_mₑ": {"in the ab plane": 0.56, "along c": 0.43}, "electron_density_of_states_mass_mₑ": 0.51, "effective_density_of_conduction_states_at_300_K_per_cm3": 9e+18, "conduction_bottom_at": "Γ", "distance_to_the_next_conduction_band_eV": 1.59, "hole_mass_mₑ": 3.1, "hole_masses_by_direction_mₑ": {"in the ab plane": 4.1, "along c": 2.0}, "hole_density_of_states_mass_mₑ": 5.5, "effective_density_of_valence_states_at_300_K_per_cm3": 3.2e+20, "valence_top_at": "near k = (0.02, −0.01, 1.35)", "distance_to_the_next_valence_band_eV": 0.0}, "structure": {"cell": {"a": 5.567, "c": 15.052}, "sites": [["K", "3a", 0, 0, 0], ["Na", "3a", 0, 0, 0.2285], ["Na", "3a", 0, 0, 0.7512], ["Al", "3a", 0, 0, 0.5518], ["H", "9b", 0.0212, 0.2798, 0.4884], ["H", "9b", 0.121, 0.7254, 0.2914]], "relaxed_in": "r²SCAN", "starting_structure": "a calculated one from the Alexandria database"}, "ground_state": {"method": "r²SCAN", "program": "dft", "energy_above_hull_meV_per_atom": 61, "magnetic_order": "none"}, "notes_on_the_results": {"notes": ["The remaining notes are on the crystal's structure and ground state.", "Another structure of this formula, one from the Materials Project in space group P2_1, lies 44 meV per atom below the crystal."]}, "run_times": {"this_property": ["r²SCAN single point with band energies, 2 runs (10 atoms, 4×4×4 k-mesh): 6 s (bands at 1 k-point) and 12 s (bands at 74 k-points) on 4 vCPUs (Intel Xeon).", "r²SCAN single point with band energies, 4 runs (10 atoms, 4×4×4 k-mesh): from 7 s to 10 s (both of those: bands at 320 k-points) on 16 vCPUs (Intel Xeon), summing to 33 s.", "BoltzTraP2, band interpolation and Boltzmann transport (10 atoms, 3 bands, 606 irreducible k-points): 12 s on 4 vCPUs (Intel Xeon).", "Together these used 11 vCPU-minutes."]}}